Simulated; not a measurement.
{"property": "capture of carriers at a defect's level", "host": "β-Si₃N₄", "formula": "Si3N4", "space_group": "P6_3/m", "defect": "Ir on a site of Si", "symbol": "Ir_Si", "level": "(0/-1)", "series": ["Capture at the levels of Ir_Si in β-Si₃N₄", "Capture at the (0/-1) level of Ir_Si in β-Si₃N₄, alone and with a neighbouring defect", "Capture at the (0/-1) level of defects on a site of Si in β-Si₃N₄", "Capture at the (0/-1) level of Ir on a cation's site, in several hosts"], "method": "Every value is calculated by DFT, and not measured, in our plane-wave PAW DFT code. Each is under its method's name: the screened hybrid HSE06; DD-r²SCAN, which is r²SCAN with a share of 1/ε∞ = 0.248 of unscreened exact exchange; the middle-range hybrid HISS; or plain r²SCAN, whose gap is too narrow. The cell has 168 sites, on r²SCAN's lattice, with one mean-value k-point and smooth cutoffs centred on 480 eV (HSE06 and HISS) and 570 eV (DD-r²SCAN and r²SCAN). Each charge's start came from a search of many sites, shapes and spins in r²SCAN and HSE06. HSE06 relaxed those starts. To find two states that a downhill path joins, one charge's structure is then given the other charge and relaxed. Each method relaxed both states at those spins, and followed each along the line through the minima, with closed shells kept unpolarised. Lower electronic states were searched for at both minima's structures, and not at the other points. The points take a looser SCF tolerance than the default, which moved a test's energy by under 0.2 meV. Where the carrier leaves its orbital on the defect, the difference of the two curves is extended as a straight line. Levels have Kumagai and Oba's correction (Phys. Rev. B 89, 195205), and count from that method's own band edges. The ions beyond the cell are added, as a second vibration that a point charge displaces, to the relaxation energies, Huang–Rhys factors, light, barriers and cross-sections. Cross-sections follow Alkauskas, Yan and Van de Walle (Phys. Rev. B 90, 075202), on each method's anharmonic curves. All take HSE06's electron–phonon coupling with the bands within 26 meV of the edge, uncorrected for the cell's charge, and a point charge's Sommerfeld factor at HSE06's harmonic mean mass. That analysis is by our own code. There is no spin–orbit coupling, dispersion term, vibrational entropy or narrowing of the gap by vibrations.", "lab_check": {"result": "This kind missed most of the marks that were set before it was compared with measurements. Only its levels passed. The figures are HSE06's, mostly for Si, Ge and GaN, and no gate oxide or silicon nitride was checked.", "levels": "Passed in HSE06 and DD-r²SCAN, and missed in the other two. 55 of 57 were found, and missed by 0.13 eV on average (10% of the gap), and by up to 0.67. DD-r²SCAN's missed by 0.13, HISS's by 0.18 and r²SCAN's by 0.28. Differences within a host missed by 0.14 eV, which is 90% of their mean size, though those over 0.2 eV had the right sign in 93% of pairs. The only three in oxides (Ga₂O₃ and ZnO) were all about 0.4 eV too shallow (34 to 71% of their depth). HSE06's gaps of GaN and AlN are 8% too narrow, and the other hybrids' 5 to 16% too wide. Oxides' gaps may be further off.", "relaxation_energies": "Missed. 20 were too large by 0.17 eV on average (53% of the measured mean), as an offset and not a factor, and the other hybrids' were larger still. In GaN about 0.07 eV of that comes from how the measured ones are defined. Changes within a host were good to 28%, and those over 0.1 eV had the right sign in 96% of pairs. Ten phonon energies were 37% too low, largely as they leave out the ions beyond the cell.", "light": "Missed. All 16 energies were too low, by 0.45 eV on average (17%; DD-r²SCAN's missed by 12% and HISS's by 11%) and by up to 1.3 in ZnO, though changes over 0.2 eV within a host all had the right sign. Ten widths in GaN were within 11% on average, but their order was unreliable.", "cross_sections": "Missed badly. 30 of 44 got a value. The 16 that release under three times their relaxation energy were off by a median factor of 10, and by up to 10⁵. The other 14 were off by a median factor of about 6,000, and by up to 10¹⁰ or more, nearly all too low, as were all 7 at attractive centres.", "barriers": "Missed. The cross-sections' own had a value for only 11, which missed by 0.02 eV on average, or as much as their size. Of the 16 classical barriers on the curves, 8 were under 0.1 eV, and the rest were 0.12 to 2.3 eV. So a high barrier or a small cross-section here doesn't show that the real capture is slow."}, "known_error": "A random sample, of 69 levels of 25 defects, was repeated in HSE06 in a cell about twice as large, at one k-point. In gaps over 2 eV the levels moved by 0.3% of the gap on average, the relaxation energies by 1.5% of their mean and the barriers by 5% of theirs. In narrower gaps those were 1.3%, 7% and 27%, the last mostly in a few cases. Cross-sections typically moved under twofold, but at worst by over 10⁵ (in Ge). By the later, fuller set of those repeats, about one in nine distances between the minima, and one in seven Huang–Rhys factors, moved by 10% or more. Searching 26 crossings in all coordinates changed their barriers by about 20% of their mean, and lowered 5 by over 0.1 eV. In a small cell, VASP's HSE06 repeated 172 sums of the two relaxation energies to 0.3% of their mean in the wider gaps, and to 0.5% in the narrower. In one more it ended in another electronic state, and was 55% higher. A barrier that rests on an extended curve is rough. Searching 47 defects again, with three times the random moves, found a state that was over 0.1 eV lower at 5 of their 154 stable charges (3%), all in oxides.", "definitions": "Q is the mass-weighted distance along the straight line from the higher charge's minimum (x = 0) to the lower's (x = 1). A charge's relaxation energy is its energy at the other's structure above its own minimum. Its phonon energy is from the cell's curvature along Q about that minimum, and its Huang–Rhys factor counts the phonons in its relaxation. A barrier on the curves is the least classical energy at which the two states meet, with the carrier at its band's edge. Tunnelling or a crossing off the line can make a real activation energy far lower, and a repulsive centre's field adds to it. Marcus's is (released − λ)²/4λ, for the mean relaxation energy λ, where the two are within twofold. A capture is inverted if it releases more than the final charge's relaxation energy. Light's energies are vertical ones, between the level and that band's edge. They're given where they lie in the gap and both charges keep the carrier on the defect, and don't show that it glows. A width is at half height, for a Gaussian. It takes one vibration along the line for all those in the cell, and so is narrower than they would give wherever soft and stiff ones both take part. A cross-section is for direct capture by many phonons alone, into one final structure, and is the coefficient over √(3kT/m), with the density-of-states mass. It leaves out capture through excited or hydrogen-like states, other vibrations, Auger capture and light, so a real one can be far larger. The carrier is taken to be in its band, though many oxides trap holes by themselves. A host's atom between the sites, with an empty site beside it, has sometimes just swung aside by about 1 Å, with its bonds whole. A small v is a vacancy.", "notes_with_values_in_HSE06_unless_they_name_another_method": ["Some of these results are doubtful; see the notes after them."], "band_gap_eV": {"HSE06": 5.77, "DD-r²SCAN": 6.95, "HISS": 6.62, "r²SCAN": 4.99}, "level_above_valence_band_eV": {"HSE06": 2.74, "DD-r²SCAN": 3.18, "HISS": 3.09, "r²SCAN": 2.26}, "distance_between_the_minima_u½Å": {"HSE06": 1.41, "DD-r²SCAN": 1.63, "HISS": 1.41, "r²SCAN": 1.61}, "longest_move_of_an_atom_Å": {"HSE06": 0.12, "DD-r²SCAN": 0.14, "HISS": 0.13, "r²SCAN": 0.14}, "part_of_each_relaxation_energy_from_ions_beyond_the_cell_eV": 0.21, "states": [{"charge": 0, "net_spin_μB": 1, "structure_in_HSE06": "One Ir lies 0.37 Å from a 4-fold site of Si, with 5 N at 1.86 to 2.49 Å.", "relaxation_energy_eV": {"HSE06": 0.74, "DD-r²SCAN": 0.77, "HISS": 0.81, "r²SCAN": 0.69}, "phonon_energy_meV": {"HSE06": 48, "DD-r²SCAN": 44, "HISS": 51, "r²SCAN": 41}, "Huang_Rhys_factor": {"HSE06": 13.0, "DD-r²SCAN": 14.0, "HISS": 13.0, "r²SCAN": 13.0}}, {"charge": -1, "net_spin_μB": 2, "structure_in_HSE06": "One Ir lies 0.35 Å from a 4-fold site of Si, with 5 N at 1.94 to 2.51 Å.", "relaxation_energy_eV": {"HSE06": 0.74, "DD-r²SCAN": 0.77, "HISS": 0.8, "r²SCAN": 0.68}, "phonon_energy_meV": {"HSE06": 47, "DD-r²SCAN": 42, "HISS": 50, "r²SCAN": 39}, "Huang_Rhys_factor": {"HSE06": 13.0, "DD-r²SCAN": 15.0, "HISS": 14.0, "r²SCAN": 14.0}}], "electron_capture": {"reaction": "Ir_Si(0) + e⁻ → Ir_Si(-1)", "centre": "neutral", "energy_released_eV": {"HSE06": 3.03, "DD-r²SCAN": 3.77, "HISS": 3.53, "r²SCAN": 2.73}, "barrier_rests_on_an_extended_curve_in": "DD-r²SCAN, HISS and r²SCAN", "barrier_on_the_curves_eV": {"DD-r²SCAN": "over 2.5", "HISS": "over 2.5"}, "Marcus's_barrier_eV": {"HSE06": 1.77, "DD-r²SCAN": "over 2.5", "HISS": 2.3, "r²SCAN": 1.53}, "emitted_light_eV": {"HSE06": 2.29, "DD-r²SCAN": 3.01, "HISS": 2.73, "r²SCAN": 2.05}, "its_width_at_0_K_eV": {"HSE06": 0.54, "DD-r²SCAN": 0.52, "HISS": 0.56, "r²SCAN": 0.5}, "absorbed_light_that_frees_the_carrier_eV": {"HSE06": 3.77, "DD-r²SCAN": 4.54, "HISS": 4.34, "r²SCAN": 3.42}, "doubts_on_the_cross_section": "In HSE06 the capture releases over three times its relaxation energy, where one vibration gives far too little, and other routes usually take over. The coupling along the line is very weak, as it is where symmetry forbids it, so other vibrations, or a band just past the edge, may carry the capture.", "direct_multiphonon_cross_section_at_300_K_cm²": {"HSE06": "under 1e-24", "DD-r²SCAN": "under 1e-24", "HISS": "under 1e-24", "r²SCAN": "under 1e-24"}, "in_HSE06": {"coupling_eV_per_u½Å": 0.0008, "coupling_taken_at": "Ir_Si(-1)", "Sommerfeld_factor_at_300_K": 1.0}}, "hole_capture": {"reaction": "Ir_Si(-1) + h⁺ → Ir_Si(0)", "centre": "attractive", "energy_released_eV": {"HSE06": 2.74, "DD-r²SCAN": 3.18, "HISS": 3.09, "r²SCAN": 2.26}, "barrier_rests_on_an_extended_curve_in": "HSE06, DD-r²SCAN, HISS and r²SCAN", "Marcus's_barrier_eV": {"HSE06": 1.36, "DD-r²SCAN": 1.9, "HISS": 1.62, "r²SCAN": 0.9}, "emitted_light_eV": {"HSE06": 2.0, "DD-r²SCAN": 2.41, "HISS": 2.29, "r²SCAN": 1.57}, "its_width_at_0_K_eV": {"HSE06": 0.54, "DD-r²SCAN": 0.51, "HISS": 0.56, "r²SCAN": 0.49}, "absorbed_light_that_frees_the_carrier_eV": {"HSE06": 3.48, "DD-r²SCAN": 3.95, "HISS": 3.9, "r²SCAN": 2.94}, "doubts_on_the_cross_section": "In HSE06 the capture releases over three times its relaxation energy, where one vibration gives far too little, and other routes usually take over. An attractive centre often captures much faster through its hydrogen-like states.", "direct_multiphonon_cross_section_at_300_K_cm²": {"HSE06": 1e-22, "DD-r²SCAN": "under 1e-24", "HISS": 3e-24, "r²SCAN": 1.4e-20}, "in_HSE06": {"coupling_eV_per_u½Å": 0.0096, "coupling_taken_at": "Ir_Si(0)", "Sommerfeld_factor_at_300_K": 21.0, "coefficient_at_300_K_cm³_per_s": 1.2e-15, "cross_section_cm²": {"150 K": 6e-23, "450 K": 3.7e-22}, "its_activation_energy_near_300_K_eV": 0.06}}, "agreement_between_methods": {"the_level_lies": {"in the gap's lower half": "HSE06, DD-r²SCAN, HISS and r²SCAN"}, "the_lower_barrier_on_the_curves_is": {"the hole's": "HSE06, DD-r²SCAN, HISS and r²SCAN"}, "the_electron's_capture_is": {"inverted": "HSE06, DD-r²SCAN, HISS and r²SCAN"}, "the_hole's_capture_is": {"inverted": "HSE06, DD-r²SCAN, HISS and r²SCAN"}, "range_of_λ_among_the_hybrids_as_percent_of_its_mean": 9}, "atoms_in_HSE06": {"orbital_that_takes_the_carrier": "By Löwdin's projections at x = 0.5 and one k-point, which can make like atoms differ, it has 48% on Ir1 (mostly d), 13% on N1 (mostly p), 12% on N2 (mostly p) and 11% on N3 (mostly p), and 1% on the half of the atoms that is furthest from the defect.", "bonds_and_near_distances_that_change_most_Å_from_0_to_-1": ["N1–Ir1 1.855 → 1.941", "N2–Ir1 1.972 → 2.028", "N3–Ir1 1.972 → 2.025", "Si2–N2 1.708 → 1.656", "Si1–N3 1.708 → 1.656", "Si3–N1 1.710 → 1.662"], "columns": "atom | place at x = 0, in Å from the defect's middle | move to x = 1, in Å | moments at x = 0 and 1, in μB | Bader charges likewise", "nearest_atoms": ["Ir1 | 0.00 0.00 0.00 | 0.03 0.07 0.00 | 0.57 1.20 | 1.32 1.10", "N1 | -0.55 -1.77 0.00 | -0.01 -0.01 0.00 | 0.06 0.17 | -1.88 -2.03", "Si1 | -0.25 0.33 -2.94 | 0.00 -0.02 -0.02 | 0.01 0.04 | 3.19 3.19", "Si2 | -0.25 0.33 2.94 | 0.01 -0.02 0.02 | 0.01 0.04 | 3.19 3.19", "Si3 | -2.19 -2.24 0.00 | 0.03 0.01 0.00 | 0.01 0.04 | 3.20 3.20"]}, "curves_in_HSE06": {"columns": "x | Q in u½Å | the cell's energy in eV above its own minimum, of Ir_Si(0) | of Ir_Si(-1). Brackets mark a point that the curve leaves out, as one charge's electrons are changing their state there or before it, and a dash one that wasn't obtained.", "points": ["-2.11 | -2.97 | 2.608 | (5.058)", "-1.56 | -2.20 | 1.407 | 3.541", "-1.03 | -1.46 | 0.606 | 2.218", "-0.51 | -0.71 | 0.144 | 1.210", "0.00 | 0.00 | 0.000 | 0.530", "0.25 | 0.35 | 0.034 | 0.297", "0.50 | 0.70 | 0.136 | 0.132", "0.75 | 1.06 | 0.303 | 0.033", "1.00 | 1.41 | 0.535 | 0.000", "1.52 | 2.14 | (1.131) | 0.138", "2.08 | 2.93 | – | 0.597", "2.65 | 3.74 | – | 1.396", "3.26 | 4.60 | – | 2.595"]}, "host_crystal": {"primitive_cell_Å": ["0.0000 0.0000 -2.9061", "3.8027 -6.5865 0.0000", "-7.6055 0.0000 0.0000"], "supercell_matrix": [[0, 2, 1], [0, 1, -1], [-4, -1, 0]], "nearest_image_Å": 13.2, "means_over_directions_in_r²SCAN": {"optical_permittivity": 4.02, "static_permittivity": 7.75, "mean_longitudinal_optical_phonon_meV": 130}, "masses_of_one_band_and_valley_in_HSE06": {"electron": {"density_of_states": 0.71, "harmonic_mean": 0.47}, "hole": {"density_of_states": 1.0, "harmonic_mean": 0.96}}}, "notes_on_the_results": {"notes_with_values_in_HSE06_unless_they_name_another_method": ["In the search for starts Ir_Si(-1) had another spin within 0.1 eV, so its spin is undecided."]}, "run_times": ["HSE06 relaxation and search for lower electronic states in our DFT code, 3 runs (168 atoms): 26 to 35 s each on one H200.", "HSE06 in our DFT code: both charges' relaxations, the points of both curves, and the searches for lower electronic states (168 atoms): 205 s on one H200.", "HSE06 relaxation of the perfect supercell, and band edges in the primitive cell, in our DFT code (168 atoms): 27 s on one H200.", "HSE06 electron–phonon couplings with the band edges in our DFT code (168 atoms): 115 s on one H200.", "DD-r²SCAN in our DFT code: both charges' relaxations, the points of both curves, and the searches for lower electronic states (168 atoms): 273 s on one H200.", "DD-r²SCAN relaxation of the perfect supercell, and band edges in the primitive cell, in our DFT code (168 atoms): 15 s on one H200.", "HISS in our DFT code: both charges' relaxations, the points of both curves, and the searches for lower electronic states (168 atoms): 257 s on one H200.", "HISS relaxation of the perfect supercell, and band edges in the primitive cell, in our DFT code (168 atoms): 37 s on one H200.", "r²SCAN in our DFT code: both charges' relaxations, the points of both curves, and the searches for lower electronic states (168 atoms): 722 s on 32 vCPUs (AMD EPYC).", "r²SCAN relaxation of the perfect supercell, and band edges in the primitive cell, in our DFT code (168 atoms): 10 s on 32 vCPUs (AMD EPYC)."]}